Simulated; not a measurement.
{"formula": "KN5", "space_group": "Pnma", "property": "orbital make-up of the electronic states", "method": {"name": "r²SCAN, with Löwdin's projections of the states", "program": "our DFT code", "known_error": "In our tests on 61 crystals, our DFT code and VASP agreed within 0.05 eV on a centre and 1 point on a share nine times in ten, but another choice of orbitals often changes a share by 10 to 60% of itself, and typically moves a centre by 0.1 eV, or by 0.3 for an early metal's d and 0.7 for a metal's p."}, "notes": ["Our DFT code projects the states on free atoms' orbitals, made orthogonal by Löwdin's method, and our own script averages over energy, so counts and shares are approximate.", "A shell's centre is the mean energy of the middle 80% of its filled states, over all its element's atoms, and its marks are the means around their 10% and 90% points. Its count includes its share of the bonds, so a formally empty shell has one too.", "What a shell has below the lowest energy that is counted, as in the 2s bands of N, O and F, is left out, so its count can be short.", "Energies are from the valence-band top, and states are counted down to −12 eV, or −17 for K 3p. A shell may have gaps between its marks, so its centre is a mean and needn't be a level. Weight in a distant band can pull a mark far out, and the centre too.", "The shares of the highest filled and the lowest empty state are means over any states that are degenerate with them. Those within 0.3 eV can differ, since a flatter band nearby can outweigh that state.", "The rest of the states lies in shells that aren't named, such as most elements' outer s, or in no orbital, as between the atoms. Most metals' empty p shells aren't projected on, so their neighbours' counts and shares take in part of that weight.", "The remaining notes are on the crystal's structure and ground state.", "One of its competing phases is an azide, and r²SCAN makes azides too stable beside N₂. So an azide can seem stable though the real one would release energy by giving off N₂.", "The gap in r²SCAN is typically 20 to 30% too narrow, by our tests."], "structure": {"cell": {"a": 7.902, "b": 6.351, "c": 7.333}, "sites": [["K", "4c", 0.0684, 0.25, 0.1545], ["N", "4c", 0.2254, 0.25, 0.5251], ["N", "8d", 0.0935, 0.1462, 0.7622], ["N", "8d", 0.1752, 0.0818, 0.6162]], "relaxed_in": "r²SCAN", "starting_structure": "a measured one from the Crystallography Open Database"}, "values": {"filled_shells": {"K 3p": {"electrons_per_atom": 6.0, "centre_eV": -10.42, "lower_mark_eV": -10.5, "upper_mark_eV": -10.0}, "N 2p": {"electrons_per_atom": 3.3, "centre_eV": -2.79, "lower_mark_eV": -9.7, "upper_mark_eV": -0.2}}, "shares_within_0.3_eV_of_the_valence_band_top_percent": {"N 2p": 92, "the rest": 8}, "shares_within_0.3_eV_of_the_conduction_band_bottom_percent": {"N 2p": 95, "the rest": 5}, "shares_of_the_highest_filled_state_percent": {"N 2p": 92, "the rest": 8}, "shares_of_the_lowest_empty_state_percent": {"N 2p": 95, "the rest": 5}}, "ground_state": {"method": "r²SCAN", "program": "our DFT code", "energy_above_hull_meV_per_atom": 125, "magnetic_order": "none"}, "notes_on_the_results": {"notes": ["The highest energy at which K 3p holds most of the states is −10.30 eV, and the next band begins 0.40 eV above that."]}, "run_times": {"this_property": ["Our DFT code, r²SCAN single point with density of states (24 atoms, 4×4×4 k-mesh, 504-point k-mesh for the density of states): 19 s on 16 vCPUs (AMD EPYC)."]}}